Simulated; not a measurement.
{"series": "Ions by the loss of NMe2 from SiH₃₋ₙ(NMe2)ₙ, in the gas", "what_changes": "the number of H ligands that NMe2 replaces, n", "about": "These values are gathered from the members' own records, and the series may have further members that aren't given here. A pair of members is compared in the methods that have both. The methods disagree on it if two put it in opposite orders, each by more than any stated margin, and it's otherwise too close to tell if one is within that margin. Signs are counted likewise. A percentage is null where the mean size is within the margin. Agreement between methods doesn't show that they're right.", "quantities": [{"quantity": "the threshold at 0 K of dissociative attachment, with the electron on what is lost, in eV", "methods_and_checks": ["A threshold is the least energy that an electron has to bring for the parts at rest, with no barrier or resonance calculated, and a negative one means that the step gives out energy. Single points in PySCF, in a triple-zeta basis with diffuse functions (quadruple zeta for CCSD(T)), on ωB97X-D3(BJ) structures, with a shared spin–orbit shift and, unless the value is vertical, zero-point energy. A member may never have been made. Each ion has the lowest form that any start reached. Other isomers weren't searched for, and may lie lower. Thresholds of attachment aren't checked against measurements."], "members": [{"member": "e⁻ + SiH2(NMe2) → SiH2 + NMe2⁻", "ωB97M-V": 2.39, "PBE0-D3(BJ)": 2.67, "r²SCAN-D4": 2.7, "B2GP-PLYP-D3(BJ)": 2.6, "CCSD(T)": 2.46}, {"member": "e⁻ + SiH(NMe2)2 → SiH(NMe2) + NMe2⁻", "ωB97M-V": 1.6, "PBE0-D3(BJ)": 1.85, "r²SCAN-D4": 1.84, "B2GP-PLYP-D3(BJ)": 1.77, "CCSD(T)": 1.68}, {"member": "e⁻ + Si(NMe2)3 → Si(NMe2)2 + NMe2⁻", "ωB97M-V": 1.41, "PBE0-D3(BJ)": 1.64, "r²SCAN-D4": 1.63, "B2GP-PLYP-D3(BJ)": 1.56}], "agreement": {"margin": 0.05, "all methods": {"on_each_member's_sign": {"agree": 3, "disagree": 0}, "on_each_pair's_order": {"agree": 3, "disagree": 0}}, "PBE0-D3(BJ) against ωB97M-V": {"on_each_member's_sign": {"agree": 3, "disagree": 0}, "on_each_pair's_order": {"agree": 3, "disagree": 0}, "mean_difference": 0.253, "mean_absolute_difference_as_percent_of_the_mean_size": 14.1, "mean_absolute_difference_in_changes_between_members_as_percent_of_their_mean_size": 5.1}, "r²SCAN-D4 against ωB97M-V": {"on_each_member's_sign": {"agree": 3, "disagree": 0}, "on_each_pair's_order": {"agree": 3, "disagree": 0}, "mean_difference": 0.257, "mean_absolute_difference_as_percent_of_the_mean_size": 14.3, "mean_absolute_difference_in_changes_between_members_as_percent_of_their_mean_size": 9.2}, "B2GP-PLYP-D3(BJ) against ωB97M-V": {"on_each_member's_sign": {"agree": 3, "disagree": 0}, "on_each_pair's_order": {"agree": 3, "disagree": 0}, "mean_difference": 0.177, "mean_absolute_difference_as_percent_of_the_mean_size": 9.8, "mean_absolute_difference_in_changes_between_members_as_percent_of_their_mean_size": 6.1}, "CCSD(T) against ωB97M-V": {"on_each_member's_sign": {"agree": 2, "disagree": 0}, "on_each_pair's_order": {"agree": 1, "disagree": 0}, "mean_difference": 0.075, "mean_absolute_difference_as_percent_of_the_mean_size": 3.8, "mean_absolute_difference_in_changes_between_members_as_percent_of_their_mean_size": 1.3}}}, {"quantity": "the threshold at 0 K of dissociative ionisation, in eV", "methods_and_checks": ["A threshold is the least energy that an electron has to bring for the parts at rest, with no barrier or resonance calculated, and a negative one means that the step gives out energy. Single points in PySCF, in a triple-zeta basis with diffuse functions (quadruple zeta for CCSD(T)), on ωB97X-D3(BJ) structures, with a shared spin–orbit shift and, unless the value is vertical, zero-point energy. A member may never have been made. Each ion has the lowest form that any start reached. Other isomers weren't searched for, and may lie lower. The check that follows covers only the members that are marked as within it. On 16 measured thresholds of dissociative ionisation (of halomethanes, three hydrides and three carbonyls), ωB97M-V is off by a mean of 0.25 eV (2.1%), which passes the limit of 3% that was set beforehand, as do its trends."], "members": [{"member": "e⁻ + SiH2(NMe2) → SiH2⁺ + NMe2 + 2 e⁻", "ωB97M-V": 11.91, "PBE0-D3(BJ)": 12.0, "r²SCAN-D4": 11.97, "B2GP-PLYP-D3(BJ)": 11.96, "CCSD(T)": 12.08}, {"member": "e⁻ + SiH(NMe2)2 → SiH(NMe2)⁺ + NMe2 + 2 e⁻", "ωB97M-V": 10.17, "PBE0-D3(BJ)": 10.17, "r²SCAN-D4": 10.05, "B2GP-PLYP-D3(BJ)": 10.15, "CCSD(T)": 10.27}, {"member": "e⁻ + Si(NMe2)3 → Si(NMe2)2⁺ + NMe2 + 2 e⁻", "ωB97M-V": 9.44, "PBE0-D3(BJ)": 9.38, "r²SCAN-D4": 9.26, "B2GP-PLYP-D3(BJ)": 9.4}], "agreement": {"margin": 0.05, "all methods": {"on_each_member's_sign": {"agree": 3, "disagree": 0}, "on_each_pair's_order": {"agree": 3, "disagree": 0}}, "PBE0-D3(BJ) against ωB97M-V": {"on_each_member's_sign": {"agree": 3, "disagree": 0}, "on_each_pair's_order": {"agree": 3, "disagree": 0}, "mean_difference": 0.01, "mean_absolute_difference_as_percent_of_the_mean_size": 0.5, "mean_absolute_difference_in_changes_between_members_as_percent_of_their_mean_size": 6.1}, "r²SCAN-D4 against ωB97M-V": {"on_each_member's_sign": {"agree": 3, "disagree": 0}, "on_each_pair's_order": {"agree": 3, "disagree": 0}, "mean_difference": -0.08, "mean_absolute_difference_as_percent_of_the_mean_size": 1.1, "mean_absolute_difference_in_changes_between_members_as_percent_of_their_mean_size": 9.7}, "B2GP-PLYP-D3(BJ) against ωB97M-V": {"on_each_member's_sign": {"agree": 3, "disagree": 0}, "on_each_pair's_order": {"agree": 3, "disagree": 0}, "mean_difference": -0.00333, "mean_absolute_difference_as_percent_of_the_mean_size": 0.3, "mean_absolute_difference_in_changes_between_members_as_percent_of_their_mean_size": 3.6}, "CCSD(T) against ωB97M-V": {"on_each_member's_sign": {"agree": 2, "disagree": 0}, "on_each_pair's_order": {"agree": 1, "disagree": 0}, "mean_difference": 0.135, "mean_absolute_difference_as_percent_of_the_mean_size": 1.2, "mean_absolute_difference_in_changes_between_members_as_percent_of_their_mean_size": 4.0}}}, {"quantity": "the threshold at 0 K of dissociative attachment, with the electron on what remains, in eV", "methods_and_checks": ["A threshold is the least energy that an electron has to bring for the parts at rest, with no barrier or resonance calculated, and a negative one means that the step gives out energy. Single points in PySCF, in a triple-zeta basis with diffuse functions (quadruple zeta for CCSD(T)), on ωB97X-D3(BJ) structures, with a shared spin–orbit shift and, unless the value is vertical, zero-point energy. A member may never have been made. Each ion has the lowest form that any start reached. Other isomers weren't searched for, and may lie lower. Thresholds of attachment aren't checked against measurements."], "members": [{"member": "e⁻ + SiH2(NMe2) → SiH2⁻ + NMe2", "ωB97M-V": 1.88, "PBE0-D3(BJ)": 1.83, "r²SCAN-D4": 1.72, "B2GP-PLYP-D3(BJ)": 2.03, "CCSD(T)": 1.91}, {"member": "e⁻ + SiH(NMe2)2 → SiH(NMe2)⁻ + NMe2", "ωB97M-V": 2.08, "PBE0-D3(BJ)": 2.06, "r²SCAN-D4": 1.96, "B2GP-PLYP-D3(BJ)": 2.22, "CCSD(T)": 2.13}], "agreement": {"margin": 0.05, "all methods": {"on_each_member's_sign": {"agree": 2, "disagree": 0}, "on_each_pair's_order": {"agree": 1, "disagree": 0}}, "PBE0-D3(BJ) against ωB97M-V": {"on_each_member's_sign": {"agree": 2, "disagree": 0}, "on_each_pair's_order": {"agree": 1, "disagree": 0}, "mean_difference": -0.035, "mean_absolute_difference_as_percent_of_the_mean_size": 1.8, "mean_absolute_difference_in_changes_between_members_as_percent_of_their_mean_size": 15.0}, "r²SCAN-D4 against ωB97M-V": {"on_each_member's_sign": {"agree": 2, "disagree": 0}, "on_each_pair's_order": {"agree": 1, "disagree": 0}, "mean_difference": -0.14, "mean_absolute_difference_as_percent_of_the_mean_size": 7.1, "mean_absolute_difference_in_changes_between_members_as_percent_of_their_mean_size": 20.0}, "B2GP-PLYP-D3(BJ) against ωB97M-V": {"on_each_member's_sign": {"agree": 2, "disagree": 0}, "on_each_pair's_order": {"agree": 1, "disagree": 0}, "mean_difference": 0.145, "mean_absolute_difference_as_percent_of_the_mean_size": 7.3, "mean_absolute_difference_in_changes_between_members_as_percent_of_their_mean_size": 5.0}, "CCSD(T) against ωB97M-V": {"on_each_member's_sign": {"agree": 2, "disagree": 0}, "on_each_pair's_order": {"agree": 1, "disagree": 0}, "mean_difference": 0.04, "mean_absolute_difference_as_percent_of_the_mean_size": 2.0, "mean_absolute_difference_in_changes_between_members_as_percent_of_their_mean_size": 10.0}}}]}